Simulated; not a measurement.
{"title": "HCl turning OH into H₂O, with H₂O as the proton's relay, on hydroxylated rutile SnO₂(110), with 4.7 terminal OH and 4.7 bridging OH per nm²", "sort": "an anion's removal by an acid", "process": "chemical etching, by neutral molecules or atoms in a vacuum, with no ions, light or solvent", "equation": "*Sn + *OH + HCl(g) + H₂O(g) → *Sn–Cl + H₂O(g) + H₂O(g)", "notation": "A star marks an atom that is bound to the rest of the solid, a dot a dangling bond, and (g) one molecule or atom in the gas.", "surface": "hydroxylated rutile SnO₂(110), with 4.7 terminal OH and 4.7 bridging OH per nm².", "molecules": ["HCl, hydrogen chloride", "H₂O, water"], "series": [{"series": "A molecule parts over two of the surface's atoms (the proton's relay: H₂O; the surface: hydroxylated rutile SnO₂(110), with 4.7 terminal OH and 4.7 bridging OH per nm²; the atoms to which its halves are drawn: Sn and OH)", "what_changes": "the etchant", "here": "HCl"}, {"series": "A molecule parts over two of the surface's atoms (the etchant: HCl; the surface: hydroxylated rutile SnO₂(110), with 4.7 terminal OH and 4.7 bridging OH per nm²; the atoms to which its halves are drawn: Sn and OH)", "what_changes": "the proton's relay", "here": "H₂O"}, {"series": "A molecule parts over two of the surface's atoms (the etchant: HCl; the proton's relay: H₂O; the atoms to which its halves are drawn: a cation and OH)", "what_changes": "the surface and its site", "here": "hydroxylated rutile SnO₂(110), with 4.7 terminal OH and 4.7 bridging OH per nm²; Sn and OH"}], "method": {"slab": "The slab was cut from the bulk crystal, with 4 trilayers, of which the lowest 2 are held. Water was split on it, at places that were sought with the learned potential PET-MAD and ranked in r²SCAN+rVV10. Its back has the same ending, which is held too. For this record DFT relaxed all but the 90 held atoms of the slab's 180 (Sn₄₈H₂₄O₁₀₈), in a periodic cell of 11.71 by 11.71 Å at 70° (1.29 nm²) that is 30 Å high. The cell's sides and the held atoms' places were set beforehand, with our DFT code, another plane-wave PAW code.", "dft": "Plane-wave PAW DFT in VASP 6.6.1, with a cutoff of 500 eV, the Γ point alone, Gaussian smearing of 0.01 eV and a dipole correction. Each gas is one molecule in a box, at the same cutoff. The PAW datasets are VASP's Cl_h, H_GW, O_GW_new and Sn_d, whose projectors are applied in real space on slabs. Structures were converged on r²SCAN+rVV10's own forces, to 0.03 eV/Å unless a doubt says otherwise, by our optimiser, in which a learned potential only chooses the next point. Each energy is then a single point from a fresh start, with its total moment held at a whole number. Where a closed shell on a slab had orbitals that polarise easily, or a narrow gap, a start with opposed moments was tried too, and a triplet if that won, if the gap was narrow or, in r²SCAN+rVV10, if one atom had filled and empty levels close together. A molecule with a small gap was tried at other total moments. Other methods began from r²SCAN+rVV10's moments, and on a slab kept an open shell's total. The lowest state is given, and that search can miss a lower one. The values in HSE06-D3(BJ), rev-vdW-DF2 and RPBE are such single points on r²SCAN+rVV10's structures, and not those methods' own minima or saddles. RPBE has no dispersion term, so can put a state that dispersion binds, as it does a large adsorbed molecule, far too high. Short launches in RPBE start each run, seed its spins, and print the charges of r²SCAN+rVV10's orbitals, which they then hold still. Their energies and forces, of which VASP can warn, aren't used. HSE06's exact exchange is on VASP's coarser grid (PRECFOCK = Fast), which by an estimate puts about 1% of such cases off by 0.02 to 0.05 eV, or over 10% of a small value.", "search": "Paths were searched with the potential PET-MAD (PET-MAD-S 1.6, learned from r²SCAN without spin), with D3(BJ) added. From 9 choices of reacting atoms it relaxed 179 poses with the bonds half made, tried to climb from 33 of them to saddles, and drove the bonds from 16 other starts, and found 10 paths, repeats included. The choices were of these sorts: over two bonded atoms; over two atoms that aren't bonded. 4 of the lowest paths were then tried in DFT. The record gives one that runs downhill from the gas if there is one, and otherwise the lowest, preferring those without side reactions. Each saddle has a negative curvature in DFT, and was followed down on both sides. A lower path, or another reaction altogether, may exist. Any barrier between the gas and the path's start wasn't searched for in DFT. Beside those counts, a second search from 40 new starts, with another learned potential, offered DFT two further paths. The lowest product was also sought by a second search, from new starts.", "zero_point_terms": "They are harmonic, from the vibrations of 13 atoms at and around the reacting bonds, with all the others held. DFT's are from central differences of 0.03 Å, which soften the turning of an X–H, so that a free H₂'s or HF's reads up to about 200i cm⁻¹. "}, "known_errors": ["This sort of step hasn't been checked against measurements. Where 17 saddles from the same search were set against experiments, mostly for small molecules on silicon and metals, r²SCAN+rVV10's energy from the gas was off by 0.38 eV on average (70% of their mean size), and too low in 16. These checks, and any counts of repeated searches, are from calculations in our DFT code, another code. The quickest 26 of 28 steps that were searched afresh in both codes had the same sort of outcome, though in one a search found only a part of the path. Their r²SCAN+rVV10 barriers and other energies differed by a mean 0.018 eV (under 2%), and by at most 0.05 eV but for two reaction energies (0.13 and 0.28 eV), whose searches probably found different products. The other 2 weren't compared.", "In a random 44 steps with a whole barrier, a harder search from another seed moved that by a mean 0.04 eV (3%), and lowered no highest saddle by over 0.05 eV, but in two it found only a barrier 0.3 or 0.5 eV (5 or 48%) higher. Of eight with a partial or stray path, it lowered one by 1.05 eV (75% of those barriers' mean). Of 11 with no barrier, it gave a saddle in one. ", "Energies are electronic ones, extrapolated to no smearing, with no zero-point, thermal or entropy terms and no spin–orbit coupling. They hold for this slab and coverage, and the slab's size wasn't varied for this case."], "doubts": ["Binding on this face changes with the number of layers. On the bare slab, split water is bound about 0.1 eV (6%) more weakly than with five or six.", "Some of these results are doubtful; see the notes after them."], "reacting_bonds": {"mechanism_searched": "The molecule's Cl goes to Sn. Its H goes to OH, which leaves as H₂O. The proton goes by way of H₂O, which takes it and gives up one of its own.", "site_and_mechanism": "over two bonded atoms", "bonds_to_form": ["Sn139–Cl181", "O183–H182", "O169–H184"], "bonds_to_break": ["Cl181–H182", "O183–H184"], "bonds_free_to_break_or_stay": ["O169–Sn139"]}, "outcome": "Two saddles were found on the path. The step's largest rise is from the path's end to the products apart.", "values": [{"quantity": "barrier", "definition": "The energy of saddle 2 less that of intermediate 2. It's the path's largest rise from a minimum to a later saddle. Each method takes its own largest such value, among the sound states that it calculated, so in rev-vdW-DF2 and RPBE it's from the adsorbed complex to saddle 2.", "eV": {"r²SCAN+rVV10": 0.62, "HSE06-D3(BJ)": 0.62, "rev-vdW-DF2": 0.55, "RPBE": 0.88}, "agreement": "The slab's 3 methods with dispersion span 0.07 eV, or 11% of r²SCAN+rVV10's value.", "zero_point_term_to_add_eV": {"r²SCAN+rVV10": 0.05}}, {"quantity": "saddle's energy from the gas", "definition": "The energy of saddle 2 less that of the reactants apart. It's negative where the saddle lies below the gas's level.", "eV": {"r²SCAN+rVV10": -0.55, "HSE06-D3(BJ)": -0.52, "rev-vdW-DF2": -0.41, "RPBE": 0.54}, "agreement": "The slab's 3 methods with dispersion agree on the sign, and span 0.14 eV, or 25% of r²SCAN+rVV10's value. RPBE, without dispersion, has the opposite sign to r²SCAN+rVV10.", "zero_point_term_to_add_eV": {"r²SCAN+rVV10": 0.23}}, {"quantity": "reverse barrier", "definition": "The energy of saddle 2 less that of the path's end. It's the largest such rise on the way back from the path's end.", "eV": {"r²SCAN+rVV10": 0.89, "HSE06-D3(BJ)": 0.99, "rev-vdW-DF2": 0.8, "RPBE": 1.05}, "agreement": "The slab's 3 methods with dispersion span 0.19 eV, or 21% of r²SCAN+rVV10's value.", "zero_point_term_to_add_eV": {"r²SCAN+rVV10": -0.02}}, {"quantity": "largest rise", "definition": "Each method's own largest rise from one state to a later one, between the reactants and the products, among the states that it calculated. In r²SCAN+rVV10 it's from the path's end to the products apart.", "eV": {"r²SCAN+rVV10": 1.07, "HSE06-D3(BJ)": 1.02, "rev-vdW-DF2": 0.86, "RPBE": 0.88}, "agreement": "The slab's 3 methods with dispersion span 0.21 eV, or 20% of r²SCAN+rVV10's value.", "zero_point_term_to_add_eV": {"r²SCAN+rVV10": -0.21}}, {"quantity": "adsorption energy", "definition": "The energy of the adsorbed complex less that of the reactants apart. It's negative where the gas binds, before it reacts. Only places near the reacting sites were searched.", "eV": {"r²SCAN+rVV10": -1.05, "HSE06-D3(BJ)": -1.01, "rev-vdW-DF2": -0.96, "RPBE": -0.33}, "agreement": "The slab's 3 methods with dispersion agree on the sign, and span 0.09 eV, or 9% of r²SCAN+rVV10's value. RPBE, without dispersion, has the same sign as r²SCAN+rVV10.", "zero_point_term_to_add_eV": {"r²SCAN+rVV10": 0.17}}, {"quantity": "reaction energy", "definition": "The energy of the products apart less that of the reactants apart. It's negative where the step releases energy. The surface after was relaxed from this path's end, and may not be in its lowest form.", "eV": {"r²SCAN+rVV10": -0.37, "HSE06-D3(BJ)": -0.49, "rev-vdW-DF2": -0.35, "RPBE": -0.29}, "agreement": "The slab's 3 methods with dispersion agree on the sign, and span 0.14 eV, or 38% of r²SCAN+rVV10's value. RPBE, without dispersion, has the same sign as r²SCAN+rVV10.", "zero_point_term_to_add_eV": {"r²SCAN+rVV10": 0.04}}, {"quantity": "reaction energy before anything leaves", "definition": "The energy of the path's end less that of the reactants apart.", "eV": {"r²SCAN+rVV10": -1.44, "HSE06-D3(BJ)": -1.52, "rev-vdW-DF2": -1.21, "RPBE": -0.51}, "agreement": "The slab's 3 methods with dispersion agree on the sign, and span 0.31 eV, or 22% of r²SCAN+rVV10's value. RPBE, without dispersion, has the same sign as r²SCAN+rVV10.", "zero_point_term_to_add_eV": {"r²SCAN+rVV10": 0.25}}, {"quantity": "desorption energy of what leaves", "definition": "The energy of the products apart less that of the path's end. It includes the surface's relaxation afterwards, and no barrier to it was searched for.", "eV": {"r²SCAN+rVV10": 1.07, "HSE06-D3(BJ)": 1.02, "rev-vdW-DF2": 0.86, "RPBE": 0.22}, "agreement": "The slab's 3 methods with dispersion agree on the sign, and span 0.21 eV, or 20% of r²SCAN+rVV10's value. RPBE, without dispersion, has the same sign as r²SCAN+rVV10.", "zero_point_term_to_add_eV": {"r²SCAN+rVV10": -0.21}}], "rate_constants": {"about": "log₁₀ of rates in s⁻¹ over one saddle at one site, by harmonic transition-state theory. Each takes its method's energies, and r²SCAN+rVV10's quantum vibrations of the atoms that the zero-point terms cover, with those under 50 cm⁻¹ raised to that. The spread is that of the methods with dispersion. It isn't the whole error, since tunnelling, other paths, anharmonic motion and the other atoms' entropy are left out. None is given where a barrier is too low for the theory, or from a molecule that the method binds by under 3kT. They haven't been checked against measurements, and aren't rates of growth or etching.", "tables": [{"of": "From intermediate 2 over saddle 2. The products lie above this saddle, so the whole step can be far slower.", "rates": [{"celsius": 25, "log10_per_second": {"r²SCAN+rVV10": 1.0, "HSE06-D3(BJ)": 0.8, "rev-vdW-DF2": 2.4, "RPBE": null}, "spread_in_decades": 1.6}, {"celsius": 250, "log10_per_second": {"r²SCAN+rVV10": 6.0, "HSE06-D3(BJ)": 5.9, "rev-vdW-DF2": 6.7, "RPBE": null}, "spread_in_decades": 0.8}, {"celsius": 600, "log10_per_second": {"r²SCAN+rVV10": 8.6, "HSE06-D3(BJ)": 8.5, "rev-vdW-DF2": 9.0, "RPBE": null}, "spread_in_decades": 0.5}]}, {"of": "Backwards from the path's end over saddle 2. The molecule can desorb instead, so this doesn't rank gases by how readily they react.", "rates": [{"celsius": 25, "log10_per_second": {"r²SCAN+rVV10": -2.8, "HSE06-D3(BJ)": -4.6, "rev-vdW-DF2": -1.3, "RPBE": null}, "spread_in_decades": 3.3}, {"celsius": 250, "log10_per_second": {"r²SCAN+rVV10": 3.4, "HSE06-D3(BJ)": 2.4, "rev-vdW-DF2": 4.2, "RPBE": null}, "spread_in_decades": 1.8}, {"celsius": 600, "log10_per_second": {"r²SCAN+rVV10": 6.6, "HSE06-D3(BJ)": 6.0, "rev-vdW-DF2": 7.1, "RPBE": null}, "spread_in_decades": 1.1}]}]}, "notes": ["Where two minima follow each other on the path, the saddle between them wasn't located. They can differ in conformation or in bonding.", "A separate search over sites and conformers found no product of this equation alone that lies more than 0.05 eV below this path's."], "states": {"about": "All of these are r²SCAN+rVV10's, unless a key names another method. An atom's number is its place in the cell, and a bonded neighbour is any atom within about 1.3 times the sum of the covalent radii, which at a saddle can be a mere contact. Energies count from the surface before the step, with any arriving gas far away. An imaginary wavenumber is from DFT's curvature along a direction that the optimiser's model gave, so its size is roughly a lower limit. Stiff vibrations are the harmonic ones above 1300 cm⁻¹, of the atoms around the reacting bonds alone. A slab's gap and edges are those of the whole thin slab at its k-points, surface states and underside included, so they aren't the material's own. Where a molecule has no bound empty level, its LUMO is a state of its box. The dipole is the whole cell's, and is positive where its positive end is on top. Bader's charges are from VASP's smooth valence density, in basins that critic2 found, and in tests lay up to 0.23 e from those of our DFT code (about 6% of Si's, and 10% of H's). ", "in_order": [{"state": "the surface before the step", "is": "a minimum", "lengths_Å": {"O169–Sn139": 2.03}, "stiff_vibrations_per_cm": [3701], "bonded_neighbours_Å": {"Sn139": "O169 2.03, O121 2.07, O133 2.07, O134 2.08, O152 2.09, O155 2.09", "O169": "H176 0.97, Sn139 2.03"}, "bader_charges_e": {"Sn139": 2.56, "O169": -1.27}, "gap_eV": {"r²SCAN+rVV10": 2.29, "HSE06-D3(BJ)": 3.36}, "band_edges_from_the_vacuum_eV": {"r²SCAN+rVV10": {"highest_filled": -7.49, "lowest_empty": -5.2}, "HSE06-D3(BJ)": {"highest_filled": -8.41, "lowest_empty": -5.05}}, "dipole_e_Å": -0.01}, {"state": "the first arriving gas", "is": "a molecule of HCl", "lengths_Å": {"Cl181–H182": 1.28}, "stiff_vibrations_per_cm": [2979], "bonded_neighbours_Å": {"Cl181": "H182 1.28", "H182": "Cl181 1.28"}, "bader_charges_e": {"Cl181": -0.3, "H182": 0.3}, "homo_lumo_gap_eV": {"r²SCAN+rVV10": 7.79, "HSE06-D3(BJ)": 8.3}}, {"state": "the second arriving gas", "is": "a molecule of H₂O", "lengths_Å": {"O183–H184": 0.96}, "stiff_vibrations_per_cm": [1629, 3778, 3882], "bonded_neighbours_Å": {"O183": "H184 0.96, H185 0.96", "H184": "O183 0.96"}, "bader_charges_e": {"O183": -1.25, "H184": 0.62}, "homo_lumo_gap_eV": {"r²SCAN+rVV10": 7.19, "HSE06-D3(BJ)": 7.95}}, {"state": "the adsorbed complex", "is": "a minimum off the path, the lowest that was found with the gas whole, which may lie at another site", "energy_eV": -1.05, "lengths_Å": {"O183–H182": 1.72, "Cl181–H182": 1.32, "O183–H184": 1.0, "H184–O169": 1.64, "O183–H178": 1.83}, "stiff_vibrations_per_cm": [1655, 2352, 3063, 3555, 3807], "bonded_neighbours_Å": {"O169": "H176 0.98, Sn139 2.05", "H178": "O170 0.98", "Cl181": "H182 1.32", "H182": "Cl181 1.32", "O183": "H185 0.96, H184 1.00", "H184": "O183 1.00"}, "bader_charges_e": {"O169": -1.3, "H178": 0.66, "Cl181": -0.46, "H182": 0.43, "O183": -1.29, "H184": 0.68, "sum over the atoms from the gas": -0.01}, "gap_eV": {"r²SCAN+rVV10": 2.29, "HSE06-D3(BJ)": 3.22}, "dipole_e_Å": -0.04}, {"state": "the path's start", "is": "a minimum", "energy_eV": -0.92, "lengths_Å": {"Sn139–Cl181": 5.47, "O183–H182": 1.75, "O169–H184": 1.51, "Cl181–H182": 1.31, "O183–H184": 1.02, "O169–Sn139": 2.03}}, {"state": "saddle 1", "is": "a saddle", "energy_eV": -0.79, "lengths_Å": {"Sn139–Cl181": 5.38, "O183–H182": 1.32, "O169–H184": 1.14, "Cl181–H182": 1.46, "O183–H184": 1.27, "O169–Sn139": 2.09}, "angles_deg": {"H182–Cl181–Sn139": 48, "O169–Sn139–Cl181": 34, "Cl181–H182–O183": 173, "H184–O183–H182": 98, "O183–H184–O169": 178, "Sn139–O169–H184": 123}, "imaginary_wavenumber_per_cm": 435, "stiff_vibrations_per_cm": [1313, 1511, 1749, 3510, 3778], "bonded_neighbours_Å": {"Sn139": "O133 2.05, O121 2.06, O134 2.07, O152 2.08, O155 2.08, O169 2.09", "O169": "H176 0.98, H184 1.14, Sn139 2.09", "Cl181": "H182 1.46", "H182": "Cl181 1.46", "O183": "H185 0.96", "H184": "O169 1.14"}, "bader_charges_e": {"Sn139": 2.58, "O169": -1.31, "Cl181": -0.6, "H182": 0.5, "O183": -1.23, "H184": 0.66}, "gap_eV": {"r²SCAN+rVV10": 1.5, "HSE06-D3(BJ)": 2.31}, "dipole_e_Å": -0.43}, {"state": "intermediate 1", "is": "a minimum", "energy_eV": -0.86, "lengths_Å": {"Sn139–Cl181": 5.12, "O183–H182": 1.06, "O169–H184": 1.01, "Cl181–H182": 1.76, "O183–H184": 1.61, "O169–Sn139": 2.14}}, {"state": "intermediate 2", "is": "a minimum", "energy_eV": -1.17, "lengths_Å": {"Sn139–Cl181": 4.16, "O183–H182": 1.0, "O169–H184": 1.12, "Cl181–H182": 3.03, "O183–H184": 3.13, "O169–Sn139": 2.11}, "stiff_vibrations_per_cm": [1472, 1512, 1635, 3020, 3376, 3834], "bonded_neighbours_Å": {"Sn139": "O121 2.05, O155 2.06, O134 2.06, O133 2.06, O152 2.08, O169 2.11", "O169": "H176 0.99, H184 1.12, Sn139 2.11", "Cl181": "H184 1.67", "H182": "O183 1.00", "O183": "H185 0.96, H182 1.00", "H184": "O169 1.12, Cl181 1.67"}, "bader_charges_e": {"Sn139": 2.58, "O169": -1.29, "Cl181": -0.7, "H182": 0.69, "O183": -1.33, "H184": 0.6}, "gap_eV": {"r²SCAN+rVV10": 0.98, "HSE06-D3(BJ)": 1.73}, "dipole_e_Å": -0.32, "other_bonds_since_the_reactants": "Cl181–H184 formed"}, {"state": "saddle 2", "is": "a saddle", "energy_eV": -0.55, "lengths_Å": {"Sn139–Cl181": 2.93, "O183–H182": 1.01, "O169–H184": 0.99, "Cl181–H182": 3.34, "O183–H184": 3.32, "O169–Sn139": 2.54}, "angles_deg": {"H182–Cl181–Sn139": 86, "O169–Sn139–Cl181": 60, "Cl181–H182–O183": 117, "H184–O183–H182": 77, "O183–H184–O169": 103, "Sn139–O169–H184": 94}, "stiff_vibrations_per_cm": [1615, 1626, 2885, 3146, 3180, 3831], "bonded_neighbours_Å": {"Sn139": "O133 2.05, O152 2.06, O155 2.08, O134 2.09, O121 2.15, O169 2.54, Cl181 2.93", "O169": "H176 0.99, H184 0.99, Sn139 2.54", "Cl181": "Sn139 2.93", "H182": "O183 1.01", "O183": "H185 0.96, H182 1.01", "H184": "O169 0.99"}, "bader_charges_e": {"Sn139": 2.5, "O169": -1.36, "Cl181": -0.68, "H182": 0.69, "O183": -1.32, "H184": 0.67}, "gap_eV": {"r²SCAN+rVV10": 1.69, "HSE06-D3(BJ)": 2.48}, "dipole_e_Å": 0.08}, {"state": "the path's end", "is": "a minimum", "energy_eV": -1.44, "lengths_Å": {"Sn139–Cl181": 2.42, "O183–H182": 1.01, "O169–H184": 0.97, "Cl181–H182": 3.37, "O183–H184": 3.35, "O169–Sn139": 4.29}, "stiff_vibrations_per_cm": [1624, 1659, 2931, 3592, 3766, 3815], "bonded_neighbours_Å": {"Sn139": "O134 2.06, O133 2.08, O155 2.08, O121 2.08, O152 2.09, Cl181 2.42", "O169": "H184 0.97, H176 0.98", "Cl181": "Sn139 2.42", "H182": "O183 1.01", "O183": "H185 0.96, H182 1.01", "H184": "O169 0.97"}, "bader_charges_e": {"Sn139": 2.5, "O169": -1.28, "Cl181": -0.62, "H182": 0.68, "O183": -1.28, "H184": 0.65}, "gap_eV": {"r²SCAN+rVV10": 2.25, "HSE06-D3(BJ)": 3.19}, "dipole_e_Å": 0.16}, {"state": "the surface after the step", "is": "a minimum", "lengths_Å": {"Sn139–Cl181": 2.43}, "bonded_neighbours_Å": {"Sn139": "O134 2.06, O133 2.07, O121 2.07, O152 2.08, O155 2.08, Cl181 2.43", "Cl181": "Sn139 2.43"}, "bader_charges_e": {"Sn139": 2.5, "Cl181": -0.61}, "gap_eV": {"r²SCAN+rVV10": 2.21, "HSE06-D3(BJ)": 3.21}, "band_edges_from_the_vacuum_eV": {"r²SCAN+rVV10": {"highest_filled": -7.62, "lowest_empty": -5.41}, "HSE06-D3(BJ)": {"highest_filled": -8.47, "lowest_empty": -5.26}}, "dipole_e_Å": -0.16}, {"state": "the first leaving gas", "is": "a molecule of H₂O", "lengths_Å": {"O169–H184": 0.96}, "stiff_vibrations_per_cm": [1635, 3779, 3883], "bonded_neighbours_Å": {"O169": "H184 0.96, H176 0.96", "H184": "O169 0.96"}, "bader_charges_e": {"O169": -1.23, "H184": 0.61}, "homo_lumo_gap_eV": {"r²SCAN+rVV10": 7.2, "HSE06-D3(BJ)": 7.96}}, {"state": "the second leaving gas", "is": "a molecule of H₂O", "lengths_Å": {"O183–H182": 0.96}, "stiff_vibrations_per_cm": [1630, 3778, 3882], "bonded_neighbours_Å": {"H182": "O183 0.96", "O183": "H185 0.96, H182 0.96"}, "bader_charges_e": {"H182": 0.6, "O183": -1.21}, "homo_lumo_gap_eV": {"r²SCAN+rVV10": 7.2, "HSE06-D3(BJ)": 7.95}}]}, "structures": {"about": "Positions in Å of the reacting groups and the atoms that hold them, with the vacuum along +z. The minima and saddles are r²SCAN+rVV10's. The slab is periodic in its plane, so two bonded atoms may be printed a cell apart.", "the path's start": "O121 7.20 0.86 16.48; O133 7.67 2.92 18.41; O134 5.11 1.13 18.42; Sn139 7.16 0.93 18.55; O152 6.57 -1.07 18.66; O155 9.25 0.79 18.61; O169 7.24 1.01 20.58; H176 7.49 0.14 20.91; Cl181 7.91 3.33 23.41; H182 6.77 2.89 22.94; O183 5.51 2.25 21.91; H184 6.14 1.61 21.42; H185 4.74 1.73 22.17", "saddle 1": "O121 7.21 0.86 16.47; O133 7.67 2.91 18.47; O134 5.10 1.12 18.36; Sn139 7.15 0.93 18.53; O152 6.58 -1.07 18.61; O155 9.21 0.80 18.70; O169 6.92 0.82 20.60; H176 6.24 0.13 20.76; Cl181 8.56 2.97 23.30; H182 7.28 2.90 22.60; O183 6.17 2.70 21.92; H184 6.57 1.70 21.24; H185 5.52 2.42 22.57", "saddle 2": "O121 7.19 0.89 16.54; O133 7.69 2.91 18.65; O134 5.12 1.11 18.36; Sn139 7.17 0.92 18.68; O152 6.58 -1.06 18.74; O155 9.23 0.78 18.47; O169 5.96 1.51 20.83; H176 5.31 0.76 20.93; Cl181 8.42 0.39 21.28; H182 8.92 3.69 21.45; O183 8.18 4.24 21.86; H184 6.74 1.28 21.41; H185 8.52 4.61 22.69", "the path's end": "O121 7.19 0.88 16.50; O133 7.71 2.92 18.51; O134 5.13 1.12 18.46; Sn139 7.18 0.91 18.58; O152 6.57 -1.08 18.62; O155 9.25 0.76 18.55; O169 4.91 2.24 21.97; H176 4.81 1.34 21.63; Cl181 7.40 0.80 20.99; H182 8.96 3.74 21.52; O183 8.31 4.36 21.96; H184 5.79 2.20 22.38; H185 8.80 4.84 22.64"}, "notes_on_the_results": {"doubts": ["One of the potential's lowest adsorbed complexes reacted as DFT relaxed it, by this step or another, so there may be a way with no barrier."]}, "run_times": ["search for the step's paths with the learned potential PET-MAD and D3(BJ) (185 atoms): 6,649 s on 16 vCPUs (Intel Xeon).", "starts for a second search with the learned potential PET-MAD and D3(BJ) (185 atoms): 619 s on 8 vCPUs (AMD EPYC).", "searches for saddles and their ends with a learned potential, and not DFT (185 atoms): 189 s on one shared H100.", "single points on a second search's paths with the learned potential PET-MAD and D3(BJ) (185 atoms): 455 s on 4 vCPUs (AMD EPYC).", "r²SCAN+rVV10 relaxation in VASP, with the learned potential PET-MAD choosing the steps, 11 runs (179 to 185 atoms): 621 to 1,575 s each on 32 vCPUs (AMD EPYC, Intel Xeon).", "r²SCAN+rVV10 single point in VASP, after a rough start in RPBE, 17 runs (179 to 185 atoms): 476 to 6,499 s each on 32 vCPUs (AMD EPYC, Intel Xeon).", "r²SCAN+rVV10 relaxation of a molecule in VASP, with the learned potential PET-MAD choosing the steps, 4 runs (2 to 3 atoms): 57 to 163 s each on 8 vCPUs (AMD EPYC, Intel Xeon).", "r²SCAN+rVV10 single point of a molecule in VASP, after a rough start in RPBE, 4 runs (2 to 3 atoms): 91 to 135 s each on 8 vCPUs (AMD EPYC, Intel Xeon).", "r²SCAN+rVV10 search for saddles and their ends in VASP, with the learned potential PET-MAD choosing the steps (185 atoms): 15,213 s on 32 vCPUs (AMD EPYC).", "search for the lowest product with the learned potential PET-MAD and D3(BJ), 2 runs (182 to 185 atoms): 426 to 576 s each on 16 vCPUs (AMD EPYC).", "first guesses at the step's saddles with the learned potential PET-MAD and D3(BJ) (182 atoms): 662 s on 16 vCPUs (AMD EPYC).", "relaxations with a learned potential, and not DFT (179 atoms): 17 s on one shared H100.", "checks of the proposed structures with the learned potential PET-MAD and D3(BJ) (182 atoms): 70 s on 8 vCPUs (AMD EPYC).", "relaxations with the learned potential PET-MAD and D3(BJ) (179 atoms): 77 s on 8 vCPUs (AMD EPYC).", "rev-vdW-DF2 single point of a molecule in VASP, after a rough start in RPBE, 4 runs (2 to 3 atoms): 28 to 48 s each on 8 vCPUs (AMD EPYC, Intel Xeon).", "RPBE single point of a molecule in VASP, after a rough start in RPBE, 4 runs (2 to 3 atoms): 16 to 26 s each on 8 vCPUs (AMD EPYC, Intel Xeon).", "HSE06-D3(BJ) single point of a molecule in VASP, after a rough start in RPBE, 4 runs (2 to 3 atoms): 22 to 37 s each on 8 vCPUs (AMD EPYC, Intel Xeon).", "rev-vdW-DF2 single point in VASP, after a rough start in RPBE, 7 runs (179 to 185 atoms): 374 to 671 s each on 16 vCPUs (AMD EPYC, Intel Xeon).", "RPBE single point in VASP, after a rough start in RPBE, 7 runs (179 to 185 atoms): 346 to 660 s each on 16 vCPUs (AMD EPYC, Intel Xeon).", "HSE06-D3(BJ) single point in VASP, after a rough start in RPBE, 7 runs (179 to 185 atoms): 1,870 to 3,553 s each on 32 vCPUs (AMD EPYC).", "r²SCAN+rVV10 force constants by finite differences in VASP, 7 runs (179 to 185 atoms): 4,937 to 22,206 s each on 32 vCPUs (AMD EPYC).", "r²SCAN+rVV10 force constants by finite differences in VASP, 4 runs (2 to 3 atoms): 288 to 425 s each on 8 vCPUs (AMD EPYC, Intel Xeon)."]}